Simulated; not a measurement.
{"formula": "Ti6Fe5Ge", "space_group": "Immm", "property": "Bader charges", "method": {"name": "r²SCAN, with Bader's analysis of the density", "program": "our DFT code", "known_error": "In our tests on over 100 crystals, our DFT code's and VASP's mean charges of an element differed by 0.01 e in the median, and by about 0.3 e at most, in perchlorates, where our DFT code's match a calculation with all the electrons."}, "notes": ["Sites are numbered by element in the order of the structure's list, and are given only where an element's atoms differ by 0.05 e or more.", "A Bader charge is not an oxidation state: in a salt it's usually smaller, and in an alloy it also counts how the atoms share the space.", "Our own script averages the atoms' charges, and gives any maximum of the density on a bond between two like atoms of a non-metal or metalloid to those atoms.", "Electrons between the atoms, as in an electride, count as an atom's unless the density has a maximum there.", "The remaining notes are on the crystal's structure and ground state.", "r²SCAN puts the magnetic metals Cr, Fe and Co too low in energy beside many of their compounds, so one that has been made can seem unstable, most of all where that element is among its competing phases.", "r²SCAN can give a metal moments that are too large, or that the real one lacks, and can choose the wrong order."], "values": {"mean_charges_e": {"Ti": 1.2, "Fe": -1.16, "Ge": -1.43}, "charges_of_unlike_sites_e": {"Fe1": -1.12, "Fe2": -1.24, "Fe3": -1.08}, "mean_basin_volumes_Å3": {"Ti": 10.4, "Fe": 17.0, "Ge": 20.1}}, "structure": {"cell": {"a": 4.278, "b": 6.091, "c": 12.826}, "sites": [["Ti", "4g", 0, 0.2377, 0], ["Ti", "8l", 0, 0.2545, 0.3294], ["Fe", "2b", 0, 0.5, 0.5], ["Fe", "4i", 0, 0, 0.1676], ["Fe", "4j", 0.5, 0, 0.3383], ["Ge", "2c", 0.5, 0.5, 0]], "relaxed_in": "r²SCAN", "starting_structure": "a calculated one from the Alexandria database"}, "ground_state": {"method": "r²SCAN", "program": "our DFT code", "energy_above_hull_meV_per_atom": 48, "magnetic_order": "ferrimagnetic"}, "run_times": {"this_property": ["Our DFT code, r²SCAN single point with Bader charges (12 atoms, 540 k-points, spin-polarised): 36 s on 16 vCPUs (AMD EPYC)."]}}